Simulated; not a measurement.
{"formula": "Bi2TeSe2", "space_group": "Immm", "property": "Bader charges", "method": {"name": "r²SCAN+rVV10, with Bader's analysis of the density", "program": "our DFT code", "known_error": "In our tests on over 100 crystals, our DFT code's and VASP's mean charges of an element differed by 0.01 e in the median, and by about 0.3 e at most, in perchlorates, where our DFT code's match a calculation with all the electrons."}, "notes": ["A Bader charge is not an oxidation state: in a salt it's usually smaller, and in an alloy it also counts how the atoms share the space.", "Our own script averages the atoms' charges, and gives any maximum of the density on a bond between two like atoms of a non-metal or metalloid to those atoms.", "The values leave out spin–orbit coupling.", "The remaining notes are on the crystal's structure and ground state.", "Without spin–orbit coupling, the gap in r²SCAN+rVV10 of a compound of Pb, Bi or Po can be far wider than the real one, as it is in PbTe and Bi₂Te₃.", "With spin–orbit coupling a gap in r²SCAN+rVV10 is usually too narrow, so it needn't be nearer the real one than the gap without."], "caution": "The crystal's structure or ground state is in some doubt; see the notes after the results.", "structure": {"cell": {"a": 4.267, "b": 5.841, "c": 13.392}, "sites": [["Bi", "4i", 0, 0, 0.1681], ["Te", "2b", 0, 0.5, 0.5], ["Se", "4j", 0.5, 0, 0.3177]], "relaxed_in": "r²SCAN+rVV10", "starting_structure": "a calculated one from the Alexandria database"}, "values": {"mean_charges_e": {"Bi": 1.07, "Te": -0.64, "Se": -0.75}, "mean_basin_volumes_Å3": {"Bi": 24.6, "Te": 46.1, "Se": 35.3}}, "ground_state": {"method": "r²SCAN+rVV10", "program": "our DFT code", "energy_above_hull_meV_per_atom": 110, "magnetic_order": "none"}, "notes_on_the_results": {"notes": ["The remaining notes are on the crystal's structure and ground state.", "Another structure of this formula, one from the Materials Project in space group R3m, lies 109 meV per atom below the crystal."]}, "run_times": {"this_property": ["Our DFT code, r²SCAN+rVV10 single point with Bader charges (5 atoms, 240 k-points): 19 s on 4 vCPUs (AMD EPYC)."]}}